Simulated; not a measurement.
{"formula": "Th3Am2O9", "space_group": "I-4m2", "property": "relaxed structure and formation energy", "method": {"name": "r²SCAN", "program": "dft", "known_error": "On compounds of Pa to Cm in our tests, with or without rVV10, it missed over 50 measured formation enthalpies by 0.07 to 0.08 eV per atom and 147 volumes by 2.2% on average."}, "notes": ["DFT took every step of the relaxation. No distortion of lower symmetry was looked for, except any that an order of spins or orbitals brings, so the crystal may be unstable against one.", "The values with spin–orbit coupling rest on a further run, with no atom moved and the spins started along c. All the others leave it out. With Pa to Cm we haven't tested the coupling's effect on the formation energy against measurement, and it can differ much between functionals and between programs.", "The hull is built from a list of measured and predicted phases of these elements, in the same method. Most of those were relaxed by a learned potential and then loosely by DFT, which in a few left the potential's cell as it was.", "In our tests the cohesive energies of Th to Cm missed by up to 1 eV per atom.", "The density takes Am's mass number as 243.", "A label such as Th1 counts that element's sites, in the structure's order.", "The formation energy is relative to fcc Th, distorted double hcp Am (antiferromagnetic in r²SCAN, unlike the real metal) and O₂ molecules.", "Our list of phases has no other structure of this formula, so none was compared.", "Nearly all the compounds of Am from which the hull is built are copies of like elements' compounds, so a missing competing phase is likelier than usual.", "A partly filled 5f shell has several states in r²SCAN, and a calculation can end in one that is up to 0.1 eV per atom above the lowest, with another gap and another ranking of the magnetic orders. In our tests against measurement, r²SCAN bound trivalent americium too weakly, by about 0.8 eV for each Am atom, and tetravalent by 0.4. So it can make americium divalent where it really isn't.", "The moments on americium are the spins alone, without the orbital moment. In trivalent americium, the usual kind, the orbital moment cancels the spin, so americium may really have no moment.", "With spin–orbit coupling a gap in r²SCAN is usually too narrow, so it needn't be nearer the real one than the gap without.", "r²SCAN can choose the wrong magnetic order, or give one to a crystal that really has none."], "caution": "Some of these results are doubtful; see the notes after them.", "values": {"formation_energy_eV_per_atom": -3.797, "energy_above_hull_meV_per_atom": 48, "cohesive_energy_eV_per_atom": 7.22, "band_gap_eV": 0.15, "gap_is_direct": true, "least_direct_gap_eV": 0.15, "density_g_per_cm3": 10.22, "volume_Å3_per_atom": 15.39, "magnetic_order": "ferromagnetic", "kind_of_order_is_decided_in_this_method": false, "net_moment_μB_per_formula_unit": 12.0, "formation_energy_with_spin_orbit_eV_per_atom": -3.818, "band_gap_with_spin_orbit_eV": 0.0, "dimensions_of_bonding": 3, "is_polar": false, "nearest_neighbours_Å": {"Am–O": 2.28, "Th–O": 2.37}, "neighbours": {"Th1 and Th2": "8 O at 2.37 to 2.48 Å [ThO₈ cube]", "Am": "6 O (2 at 2.28, 2 at 2.38 and 2 at 2.46 Å)", "O1": "4 Am at 2.46 Å", "O2 and O4": "4 Th at 2.39 to 2.46 Å", "O3 and O5": "2 Th at 2.37 to 2.48 Å and 2 Am at 2.28 to 2.38 Å"}, "shortest_distances_of_other_pairs_Å": {"Th–Am": 3.84, "Th–Th": 3.94, "Am–Am": 3.94}, "lowest_mixture_of_other_formulas": [{"formula": "ThO2", "space_group": "Fm-3m", "share_of_atoms": 0.643, "formation_energy_eV_per_atom": -4.194, "structure_is_from": "the Materials Project"}, {"formula": "Am2O3", "space_group": "Ia-3", "share_of_atoms": 0.357, "formation_energy_eV_per_atom": -3.215}], "energy_above_that_mixture_meV_per_atom": 48}, "structure": {"cell": {"a": 3.943, "c": 27.722}, "sites": [["Th", "2a", 0, 0, 0], ["Th", "4e", 0, 0, 0.3986], ["Am", "4e", 0, 0, 0.197], ["O", "2c", 0, 0.5, 0.25], ["O", "4f", 0, 0.5, 0.0486], ["O", "4f", 0, 0.5, 0.1486], ["O", "4f", 0, 0.5, 0.5528], ["O", "4f", 0, 0.5, 0.6556]], "relaxed_in": "r²SCAN", "before_relaxation": {"source": "a guess, made by putting other elements into another crystal's structure, with its cell estimated from like compounds, by learned potentials and a fit to DFT's volumes", "space_group": "I-4m2", "cell": {"a": 3.951, "c": 27.874}, "sites": [["Th", "2a", 0, 0, 0], ["Th", "4e", 0, 0, 0.3997], ["Am", "4e", 0, 0, 0.1943], ["O", "2c", 0, 0.5, 0.25], ["O", "4f", 0, 0.5, 0.047], ["O", "4f", 0, 0.5, 0.1456], ["O", "4f", 0, 0.5, 0.5533], ["O", "4f", 0, 0.5, 0.6565]]}}, "notes_on_the_results": {"notes": ["Through its 8 O, Th1 shares edges with 12 Th. Through its 8 O, Th2 shares edges with 8 Th and 4 Am. Through its 6 O, Am shares edges with 4 Th and 2 Am, and corners with 6 Am (Am–O–Am 111 to 120°).", "The relaxed crystal is itself among the listed phases, one built by analogy with a form of Sm₂Th₃O₉.", "Thorium and americium have no stable isotopes, so this crystal is radioactive.", "The magnetic order is undecided, since the lowest states are too close to rank with confidence.", "The band gap is direct, at Γ. Both edges of the gap belong to the majority spin. r²SCAN puts the filled 5f levels of americium too high and the empty ones too low, so the real gap may be much wider than r²SCAN's, as it was by 1.5 to 2 eV in our tests of three dioxides.", "With spin–orbit coupling it has no gap, as the valence and conduction bands, of both spins together, touch."]}, "run_times": {"relaxation_and_ground_state": ["r²SCAN single point, 9 runs (spin-polarised): from 55 s (14 atoms, 49 k-points) to 2.4 min (28 atoms, 50 k-points, light settings) on 4 vCPUs (Intel Xeon), summing to 14 min.", "r²SCAN single point, 9 runs (spin-polarised): from 12 s (28 atoms, 50 k-points, light settings) to 12 min (56 atoms, 144 k-points) on 16 vCPUs, summing to 27 min.", "r²SCAN relaxation (14 atoms, 128 k-points, spin-polarised, 8 steps): 63 s on 16 vCPUs (AMD EPYC).", "r²SCAN single point with band energies, 2 runs (14 atoms, 576 k-points, spin-polarised): 85 s (bands at 76 k-points) and 1.8 min (bands at 8 k-points) on 16 vCPUs (Intel Xeon).", "r²SCAN single point with band energies (14 atoms, 81 k-points, bands at 11 k-points, spin-polarised): 92 s on 4 vCPUs (Intel Xeon).", "r²SCAN+SOC single point with band energies (14 atoms, 81 k-points, bands at 11 k-points): 2.3 min on 16 vCPUs (Intel Xeon).", "Together these used 9.9 vCPU-hours."]}}